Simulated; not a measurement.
{"formula": "Rh4Zn2SnGe", "space_group": "P4/mmm", "property": "plasma frequency and Fermi velocity", "method": {"name": "r²SCAN", "program": "The DFT code and BoltzTraP2 26.3.1", "known_error": "In our tests on 28 metals, its plasma frequencies missed the measured ones by 13% in the median and were mostly too high, most of all in the magnets Fe and FeSn, at 1.7 and 2.6 times the measured."}, "notes": ["BoltzTraP2 interpolated the bands from 15939 irreducible k-points. The sums over the Fermi surface are at 300 K, without spin–orbit coupling. The plasma frequency is Drude's, unscreened. All electrons are taken to have one mean free path λ, which isn't calculated. Correlations that make electrons heavier are left out."], "values": {"plasma_frequency_eV": 5.04, "rms_fermi_velocity_1e5_m_per_s": 6.64, "resistivity_times_mean_free_path_1e-16_ohm_m2": 14.0, "lowest_plasma_frequency_eV": 4.66, "highest_plasma_frequency_eV": 5.73, "resistivity_times_mean_free_path_along_best_axis_1e-16_ohm_m2": 10.1, "resistivity_times_mean_free_path_along_worst_axis_1e-16_ohm_m2": 17.4}, "structure": {"cell": {"a": 4.189, "c": 6.471}, "sites": [["Rh", "4i", 0, 0.5, 0.2343], ["Zn", "1a", 0, 0, 0], ["Zn", "1d", 0.5, 0.5, 0.5], ["Sn", "1b", 0, 0, 0.5], ["Ge", "1c", 0.5, 0.5, 0]], "relaxed_in": "r²SCAN", "starting_structure": "a calculated one from the Open Quantum Materials Database"}, "ground_state": {"method": "r²SCAN", "program": "dft", "energy_above_hull_meV_per_atom": 37, "magnetic_order": "none"}, "notes_on_the_results": {"notes": ["The plasma frequency is 4.66 eV in the ab plane and 5.73 along c, with a root mean square of 5.04. On their own k-mesh, these sums have 0.31 states per eV and atom at the Fermi level.", "The resistivity times λ is 17.4 × 10⁻¹⁶ Ω m² in the ab plane and 10.1 along c, with a harmonic mean of 14.0."]}, "run_times": {"this_property": ["r²SCAN single point with band energies, 2 runs (8 atoms, 384 k-points): 12 s (bands at 75 k-points) and 20 s (bands at 168 k-points) on 4 vCPUs (AMD EPYC).", "r²SCAN single point with band energies, 25 runs (8 atoms, 384 k-points): from 7 s (bands at 320 k-points) to 22 s (bands at 1,593 k-points) on 16 vCPUs (AMD EPYC), summing to 6.8 min.", "BoltzTraP2, band interpolation and Boltzmann transport, 5 runs (8 atoms, 6 bands): from 9 s (75 irreducible k-points) to 71 s (2,856 irreducible k-points) on 4 vCPUs (AMD EPYC), summing to 1.9 min.", "BoltzTraP2, band interpolation and Boltzmann transport, 2 runs (8 atoms, 6 bands): 5.3 min (7,920 irreducible k-points) and 25 min (15,939 irreducible k-points) on 32 vCPUs.", "Together these used 18 vCPU-hours."]}}